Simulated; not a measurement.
{"formula": "Nb2CAs", "space_group": "P6_3/mmc", "property": "relaxed structure and ground state", "method": {"name": "MS2", "program": "VASP 6.6.1", "in_general": "The crystal is relaxed with density functional theory in VASP, a plane-wave PAW code, using MS2, a meta-GGA functional, with spin. DFT starts from a learned potential's guess (PET-MAD or PET-OMat) where that lies near the starting structure, and from the starting structure too where the guess goes far. A few collinear magnetic orders are tried wherever a moment survives, and the relaxation keeps the starting symmetry unless such an order lowers it. All this is at 0 K, for perfectly ordered crystals, without zero-point energy, spin–orbit coupling, a Hubbard U or long-range dispersion forces. VASP gives the energies, forces and stresses, and our own optimiser moves the atoms and the cell, with the stress corrected for the finite cutoff. In our tests, runs on one structure settled in states up to 0.17 eV per atom apart, and volumes were up to 8% too small."}, "values": {"volume_Å3_per_atom": 14.16, "density_g_per_cm3": 8.0, "formation_energy_eV_per_atom": -0.707, "band_gap_eV": 0.0, "magnetic_order": "none"}, "structure": {"cell": {"a": 3.314, "c": 11.908}, "sites": [["Nb", "4f", "1/3", "2/3", 0.5944], ["C", "2a", 0, 0, 0], ["As", "2c", "1/3", "2/3", 0.25]], "relaxed_in": "MS2", "starting_structure": "a calculated one from the Materials Project", "before_relaxation": {"space_group": "P6_3/mmc", "cell": {"a": 3.357, "c": 11.932}, "sites": [["Nb", "4f", "1/3", "2/3", 0.5947], ["C", "2a", 0, 0, 0], ["As", "2c", "1/3", "2/3", 0.25]]}}, "notes_on_the_results": {"notes": ["Relaxed Nb₂CAs: space group P6_3/mmc, 8 atoms in the primitive cell, 14.16 Å³ per atom, 8.00 g/cm³", "Neighbours: Nb has 3 C at 2.22 Å, 3 As at 2.66 Å and 9 Nb (3 at 2.95 and 6 at 3.31 Å) [NbC₃As₃ octahedron, angles 77 to 97°]. C has 6 Nb at 2.22 Å. As has 6 Nb at 2.66 Å.", "Formation energy: −0.707 eV per atom, from bcc Nb (space group Im-3m), graphite (space group P6_3/mmc) and grey As (space group R-3m).", "Magnetism: no moments. No lower state came from starting with parallel spins.", "Band gap (MS2): none, so it is a metal. The density of states at the Fermi level, averaged over about 0.1 eV, is 0.36 per eV per atom."]}, "run_times": {"this_calculation": ["VASP, MS2 single point, 4 runs (8 atoms): from 72 s (300 k-points, light settings) to 3.5 min (576 k-points) on 4 vCPUs, summing to 10 min.", "The learned potential PET-OMat, finite-difference Hessian to precondition DFT's relaxation (8 atoms): 11 s on 4 vCPUs (AMD EPYC).", "VASP, MS2 relaxation (8 atoms, 243 k-points, 3 steps): 5.1 min on 4 vCPUs (AMD EPYC).", "VASP, MS2 single point with band energies (8 atoms, 576 k-points, bands at 108 k-points): 5.9 min on 16 vCPUs (Intel Xeon).", "Together these used 2.6 vCPU-hours."]}}